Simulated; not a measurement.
{"material": "amorphous Y₆₄Lu₃₆ oxide", "family": "amorphous high-κ oxides", "design": {"base": "Y", "second": "Lu", "second_percent": 36, "third": null, "third_percent": 0, "fourth": null, "fourth_percent": 0, "nitrogen": 0}, "nominal_atomic_percent": {"Lu": 14.4, "O": 60.0, "Y": 25.6}, "method": "One cell of this glass, which learned potentials quenched from the melt and DFT then relaxed. One cell's values scatter about the glass's. Springs kept the hot anions from pairing. So fast a quench leaves more disorder than a real glass has, and the composition may really crystallise or unmix. VASP then calculated the cells in r²SCAN+rVV10 at one k-point, without spin. A cell counts as relaxed if no force is over 0.15 eV/Å. A learned potential proposes how the ions follow a strain or a field, and directions in which it slides are pinned. That can leave one cell's modulus a fifth too high. The moduli are Voigt's averages, an upper bound. Neighbours are counted within 1.32 times the cation's usual distance to its three nearest anions, and their means are over the cations. The mean bond length averages each kind of bond's median. The formation energy is from the elements' crystals and molecules, whose runs had their own cutoff and k-meshes, with no correction. The electrons' responses are plain r²SCAN's. The spectrum is of independent electrons on a finer mesh, with the empty bands raised by HSE06's shift. Tauc's line is fitted where α is 30,000 to 200,000 per cm, and no gap is given where it ends well below the cells' lowest transitions. The index is at 633 nm, from ε∞ in a finite field, with that spectrum's dispersion.", "check_against_measurements": {"summary": "Against measurements on dense films and bulk glasses of oxides and oxynitrides, this method's mean error, and its root-mean-square error in a change, were: density 1% low and 5% (45 cases); Young's modulus 18% low and 21% (29 cases); index 1% high and 3% (34 cases); dielectric constant κ 3% low and 37% (76 cases); Tauc gap 13% low and 23% (31 cases, and 1 with no value). Over amorphous materials of all sorts, they were 1% high and 2% for 50 bond lengths, and 1% high and 13% for 53 coordination numbers. No formation energy or thermal conductivity was compared.", "properties": {"density": {"bar": "met", "least_change_taken_as_resolved": "12%"}, "Young's modulus": {"bar": "missed, with an error in a change of 21% (23% among films), against a bar of 11% and 64% for predicting no change", "least_change_taken_as_resolved": "26%"}, "refractive index": {"bar": "missed, with an error in a change of 4.1% among films, against a bar of 3.5% and 19% for predicting no change", "least_change_taken_as_resolved": "7%"}, "dielectric constant κ": {"bar": "missed, with an error in a change of 37% (45% among films), against a bar of 15% and 90% for predicting no change", "least_change_taken_as_resolved": "57%"}, "Tauc gap": {"bar": "missed, with an error in a change of 23%, against a bar of 9% and 39% for predicting no change", "least_change_taken_as_resolved": "26%"}, "mean bond length": {"bar": "missed, with an error in a change of 2.7% among films, against a bar of 2% and 22% for predicting no change", "least_change_taken_as_resolved": "4%"}, "mean coordination number": {"bar": "missed, with an error in a change of 13% (15% among films), against a bar of 10% and 69% for predicting no change", "least_change_taken_as_resolved": "17%"}}}, "atoms_in_the_cell": {"Lu": 14, "O": 60, "Y": 26}, "density_g_per_cm3": 6.568, "youngs_modulus_gpa": 137.139, "mean_coordination": 6.05, "mean_bond_length_angstrom": 2.26, "formation_energy_ev_per_atom": -3.816, "static_dielectric_constant": 17.079, "refractive_index": 1.988, "tauc_gap_ev": 5.271, "bulk_modulus_gpa": 127.653, "shear_modulus_gpa": 51.909, "electronic_dielectric_constant": 3.844, "hse06_gap_between_levels_at_gamma_ev": 4.883, "failures": [], "structure_from_the_learned_potential": {"cubic_cell_side_angstrom": 11.325, "positions_angstrom": {"Lu": [[9.733, 1.38, 11.245], [5.103, 7.866, 7.69], [10.949, 10.454, 9.201], [10.941, 4.892, 8.88], [3.836, 10.977, 10.192], [6.573, 11.033, 4.927], [1.679, 1.734, 0.414], [7.537, 10.18, 10.473], [3.959, 10.783, 6.852], [3.143, 6.941, 1.797], [6.378, 0.851, 1.574], [7.746, 8.038, 5.452], [0.999, 10.003, 1.346], [11.036, 7.737, 3.513]], "O": [[9.599, 3.906, 3.791], [0.316, 0.969, 10.212], [9.215, 3.301, 9.253], [6.591, 6.504, 6.644], [4.628, 7.943, 0.824], [1.497, 3.418, 1.737], [9.985, 3.299, 0.923], [5.477, 10.61, 2.829], [6.121, 3.212, 8.076], [4.141, 6.769, 9.327], [3.678, 6.89, 6.235], [4.779, 0.858, 5.257], [8.905, 0.283, 9.493], [4.231, 7.693, 3.588], [1.014, 3.768, 10.234], [8.872, 3.539, 6.422], [7.428, 5.754, 9.543], [0.385, 3.778, 7.24], [8.345, 11.315, 0.9], [3.93, 4.101, 5.397], [3.636, 9.45, 8.587], [9.458, 6.807, 4.762], [2.731, 11.247, 1.122], [1.945, 6.328, 0.085], [10.389, 9.15, 1.989], [5.697, 9.421, 6.191], [7.644, 1.019, 6.17], [4.818, 4.422, 10.975], [0.739, 9.089, 7.994], [10.249, 1.047, 4.379], [3.103, 3.681, 8.077], [8.939, 8.78, 7.051], [9.755, 6.082, 7.517], [3.175, 1.711, 10.263], [11.143, 0.655, 1.549], [4.571, 2.13, 2.358], [10.034, 5.965, 10.622], [1.773, 1.401, 3.8], [0.0, 9.407, 4.907], [2.733, 10.304, 5.08], [7.235, 5.583, 1.142], [7.569, 0.966, 3.315], [1.663, 8.268, 2.65], [6.911, 2.655, 0.332], [1.037, 4.053, 4.542], [7.398, 8.449, 0.629], [0.888, 6.715, 5.301], [2.455, 1.068, 6.907], [4.777, 0.729, 8.422], [1.397, 6.132, 8.433], [10.305, 6.308, 2.055], [7.882, 9.554, 3.951], [6.701, 4.192, 3.793], [1.108, 9.493, 10.687], [9.488, 8.997, 10.077], [6.591, 8.469, 9.265], [3.979, 5.157, 2.698], [11.036, 0.653, 7.497], [5.737, 0.06, 10.95], [6.838, 6.995, 3.776]], "Y": [[4.462, 2.451, 6.808], [8.544, 7.553, 8.759], [10.535, 4.802, 5.571], [6.048, 8.569, 2.453], [1.367, 2.136, 8.443], [11.178, 2.517, 3.07], [2.088, 7.992, 9.399], [8.057, 2.573, 4.622], [5.606, 4.028, 1.715], [3.591, 0.244, 3.35], [8.372, 4.335, 11.016], [2.222, 5.105, 6.529], [5.382, 2.368, 9.949], [9.059, 1.603, 7.693], [5.14, 5.9, 4.68], [9.326, 10.914, 2.947], [2.979, 4.92, 9.895], [0.763, 0.18, 5.517], [5.884, 6.837, 10.765], [2.859, 3.414, 3.553], [8.352, 5.587, 3.09], [9.447, 7.774, 0.574], [2.559, 8.218, 4.82], [0.26, 4.967, 0.715], [10.911, 7.998, 6.611], [7.547, 4.727, 7.639]]}}, "structure_relaxed_by_dft": {"cubic_cell_side_angstrom": 11.309, "positions_angstrom": {"Lu": [[9.69, 1.395, 11.212], [5.111, 7.848, 7.685], [10.946, 10.438, 9.17], [10.924, 4.852, 8.879], [3.728, 10.908, 10.25], [6.548, 11.037, 4.91], [1.656, 1.778, 0.427], [7.51, 10.157, 10.44], [3.938, 10.764, 6.858], [3.14, 6.95, 1.776], [6.366, 0.842, 1.568], [7.714, 8.044, 5.455], [0.994, 10.007, 1.316], [11.024, 7.735, 3.496]], "O": [[9.591, 3.92, 3.791], [0.298, 0.982, 10.196], [9.23, 3.261, 9.268], [6.582, 6.484, 6.627], [4.607, 7.976, 0.785], [1.498, 3.465, 1.762], [9.97, 3.315, 0.93], [5.463, 10.6, 2.839], [6.132, 3.198, 8.095], [4.137, 6.736, 9.311], [3.672, 6.874, 6.234], [4.745, 0.863, 5.233], [8.875, 0.27, 9.454], [4.234, 7.69, 3.574], [1.015, 3.749, 10.254], [8.867, 3.543, 6.418], [7.429, 5.736, 9.529], [0.385, 3.739, 7.232], [8.328, 11.271, 0.892], [3.937, 4.094, 5.395], [3.644, 9.409, 8.565], [9.444, 6.805, 4.763], [2.736, 11.253, 1.143], [1.926, 6.348, 0.063], [10.368, 9.144, 1.958], [5.706, 9.395, 6.168], [7.587, 1.058, 6.177], [4.826, 4.422, 10.964], [0.742, 9.041, 7.968], [10.212, 1.081, 4.4], [3.114, 3.652, 8.074], [8.926, 8.777, 7.07], [9.757, 6.072, 7.504], [3.157, 1.704, 10.254], [11.124, 0.667, 1.554], [4.565, 2.12, 2.344], [10.018, 5.963, 10.591], [1.757, 1.402, 3.779], [11.247, 9.427, 4.874], [2.702, 10.286, 5.067], [7.215, 5.574, 1.137], [7.577, 0.974, 3.305], [1.668, 8.297, 2.637], [6.912, 2.633, 0.328], [1.052, 4.046, 4.56], [7.373, 8.418, 0.618], [0.891, 6.713, 5.278], [2.44, 1.061, 6.88], [4.739, 0.739, 8.404], [1.41, 6.078, 8.43], [10.278, 6.3, 2.05], [7.868, 9.544, 3.931], [6.687, 4.192, 3.795], [1.295, 9.595, 10.611], [9.52, 8.98, 10.086], [6.604, 8.425, 9.246], [3.982, 5.155, 2.69], [11.023, 0.628, 7.485], [5.688, 0.027, 10.935], [6.824, 6.993, 3.755]], "Y": [[4.489, 2.441, 6.799], [8.572, 7.522, 8.767], [10.528, 4.804, 5.567], [6.04, 8.569, 2.443], [1.378, 2.115, 8.431], [11.164, 2.534, 3.078], [2.107, 7.948, 9.369], [8.054, 2.578, 4.615], [5.597, 4.017, 1.71], [3.565, 0.227, 3.342], [8.347, 4.321, 11.002], [2.228, 5.079, 6.523], [5.36, 2.313, 9.93], [9.05, 1.601, 7.671], [5.136, 5.891, 4.668], [9.326, 10.903, 2.953], [2.98, 4.892, 9.888], [0.742, 0.188, 5.505], [5.878, 6.806, 10.754], [2.873, 3.402, 3.558], [8.333, 5.582, 3.091], [9.412, 7.754, 0.581], [2.575, 8.197, 4.823], [0.252, 4.98, 0.73], [10.881, 7.998, 6.572], [7.526, 4.719, 7.623]]}}, "run_times": ["melt and quench on the learned potential PET-MAD-S 1.6 (with VASP's single points, to correct its pressure), 6 runs (100 atoms): 8,346 to 21,995 s each on 4 vCPUs (AMD EPYC).", "r²SCAN+rVV10 relaxation in VASP, 6 runs (100 atoms): 1,856 to 4,760 s each on 16 vCPUs (AMD EPYC).", "r²SCAN response to a field in VASP, 4 runs (100 atoms): 1,963 to 5,810 s each on 16 vCPUs (AMD EPYC, Intel Xeon).", "r²SCAN+rVV10 force constants in VASP, 4 runs (100 atoms): 876 to 1,815 s each on 16 vCPUs (AMD EPYC).", "r²SCAN+rVV10 elastic constants in VASP, 6 runs (100 atoms): 1,490 to 3,581 s each on 16 vCPUs (AMD EPYC, Intel Xeon).", "HSE06 levels in VASP, 4 runs (100 atoms): 759 to 1,000 s each on 16 vCPUs (AMD EPYC).", "r²SCAN optical spectrum in VASP, 4 runs (100 atoms): 1,526 to 1,884 s each on 16 vCPUs (AMD EPYC, Intel Xeon)."]}